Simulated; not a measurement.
{"fragment": "CH3C(CH2)NH", "formula": "C3H6N", "face": "NiSi(111)", "about": "Part of a network of reactions for the thermal atomic layer deposition of NiSi on itself. The slab was cut from the crystal at rev-vdW-DF2's lattice (a = 5.156, b = 3.364, c = 5.600 Å), and is 8.2 Å thick, with its lowest 57% of atoms held and Ni and Si outermost. In rev-vdW-DF2 it had the lowest surface energy, by only 1 to 3%, of 39 endings of 9 low-index faces that aren't polar, each in its smallest cell, at chemical potentials midway between those of the film's equilibria with its two neighbouring solids. In rev-vdW-DF2's tests of this slab with Cl, CO and an adatom, a finer k-mesh than the energies' moved an energy of adsorption by up to 0.01 eV (0.8%), a wider cell (where the site was the same) by 0.009 eV (0.7%), and more held layers by 0.03 eV (2.3%), where the percentages are of those energies' mean size.", "method": "Plane-wave PAW DFT. rev-vdW-DF2 made the structures and vibrations, from starts that learned potentials proposed, and r²SCAN+rVV10, optB88-vdW and RPBE are single points on those structures. optB88-vdW is close kin to rev-vdW-DF2, so their agreement shows little, and RPBE has no dispersion, so it binds large fragments too weakly. A star marks what is adsorbed. Each fragment is alone in its cell on a clean face, where a film that grows is crowded and rough. Energies are electronic, with no zero-point energy unless they say so. The slab is Ni42Si48, with its lowest 51 atoms held, in a cell of 1.16 nm² by 25 Å, with a dipole correction. Its k-mesh is 2×2 shifted for structures and 3×3 shifted for energies, which are extrapolated from a Gaussian smearing of 0.2 eV. Each energy had a search for lower electronic states. rev-vdW-DF2's also tested for a magnet, and the other methods have spin only where it found one. Free molecules and solids were relaxed in rev-vdW-DF2 too, in cells and meshes of their own, and each method has one cutoff for them and the slab. Atoms count as bonded within 1.22 times the sum of their covalent radii plus 0.1 Å, and hollows of different stacking aren't told apart. Wavenumbers are with the slab held still, so by the reduced mass the stretch of a bond to one of its atoms is too low, by up to about half where that atom is much the lighter.", "search": "The learned potential PET-MAD relaxed 112 starts, which were made by docking it at random sites. It then tried 64 changes to the lowest. Another learned potential relaxed 144 more starts. DFT relaxed 3 of the proposed structures.", "known_errors": ["Against 9 binding energies of H, O and small molecules on Ru, Rh and Ir, derived from measurements, the mean absolute error was 0.33 eV (29% of the mean size) in rev-vdW-DF2, 0.49 (43%) in r²SCAN+rVV10, 0.33 (29%) in optB88-vdW and 0.29 (25%) in RPBE. In rev-vdW-DF2, all of them were too strong. RPBE's error is mostly that of NH₃ and two alkanes, which it binds too weakly or not at all. In rev-vdW-DF2, 7 differences between them of over 0.2 eV (0.61 on average) were 25% off, and 100% had the right sign. So rev-vdW-DF2 missed our pass mark (0.2 eV and 25%, with differences under 50% off and 85% right in sign). Trends between faces are barely tested. No measured case had a halogen, a precursor or a large ligand, or was on Mo or a compound.", "A random 75 early fragments were searched again, about three times as hard and from another seed. In rev-vdW-DF2 that found a state over 0.1 eV lower (3% of a mean formation energy) in 6 of them, by at most 0.8 eV. The larger ones among them had had about 50 to 65 starts on PET-MAD, where later ones have 112."], "formation_energy_eV": {"reaction": "3 CH4(g) + NH3(g) → CH3C(CH2)NH* + 4.5 H2(g)", "rev-vdW-DF2": 1.2, "r²SCAN+rVV10": 1.3, "optB88-vdW": 1.16, "RPBE": 2.66, "range": "1.50 eV, 95% of their mean size (0.14 eV without RPBE)", "signs": "agree"}, "in_rev-vdW-DF2": {"bonded": "C to 1 Si (×2); N to 1 Si", "bonds_to_the_slab_Å": {"C1–Si(s)": [1.92], "C4–Si(s)": [1.99], "N9–Si(s)": [1.75]}, "own_bonds_Å": {"C1–C4": 1.54, "C4–C5": 1.52, "C4–N9": 1.47}, "bader_charge_e": -1.82, "bader_charges_e": {"C1": -0.64, "C4": -0.2, "C5": 0.02, "N9": -1.43}, "work_function_eV": {"clean": 4.92, "with_it": 4.39}, "largest_move_of_a_slab_atom_Å": 0.42, "poses_and_their_eV_above_it_on_the_structures_mesh": [["C to 1 Si (×2); N to 1 Si", 0.0], ["C to 1 Si (×2); N to 1 Ni and 1 Si", 0.26], ["C to 1 Si (×2); N to 1 Ni and 1 Si", 0.39]], "structure_Å": "C1 0.00 0.00 1.69; H2 0.62 -0.50 2.46; H3 -0.21 1.03 2.03; C4 -1.32 -0.78 1.51; C5 -2.26 -0.57 2.69; H6 -3.21 -1.11 2.54; H7 -1.79 -0.94 3.62; H8 -2.50 0.50 2.82; N9 -1.07 -2.21 1.29; H10 -1.61 -2.83 1.91; Si(s) 0.92 0.13 0.01; Si(s) -2.21 -0.32 -0.21; Si(s) -0.49 -2.77 -0.25"}, "run_times": ["a search for a fragment's poses with the learned potential PET-MAD (100 atoms): 756 s on 16 vCPUs (AMD EPYC).", "relaxations with a learned potential, and not DFT (100 atoms): 32 s on one shared H100.", "rev-vdW-DF2 relaxation of a slab, 4 runs (90 to 100 atoms): 40 to 151 s each on 16 vCPUs (AMD EPYC).", "rev-vdW-DF2 single point on a slab, with a search for lower electronic states, 3 runs (90 to 100 atoms): 27 to 255 s each on 16 vCPUs (AMD EPYC).", "r²SCAN+rVV10 single point on a slab, with a search for lower electronic states, 2 runs (90 to 100 atoms): 126 to 328 s each on 16 vCPUs (AMD EPYC).", "optB88-vdW single point on a slab, with a search for lower electronic states, 2 runs (90 to 100 atoms): 44 to 49 s each on 16 vCPUs (AMD EPYC).", "RPBE single point on a slab, with a search for lower electronic states, 2 runs (90 to 100 atoms): 29 to 39 s each on 16 vCPUs (AMD EPYC).", "rev-vdW-DF2 force constants of an adsorbate by finite differences in the DFT code, 2 runs (100 atoms): 419 to 593 s each on 16 vCPUs (AMD EPYC)."]}